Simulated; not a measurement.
{"series": "Ni in place of Al at the grain boundaries of RhAl (CsCl type)", "what_changes": "the boundary", "about": "These values are gathered from the members' own records, and the series may have further members that aren't given here. A pair of members is compared in the methods that have both. The methods disagree on it if two put it in opposite orders, each by more than any stated margin, and it's otherwise too close to tell if one is within that margin. Signs are counted likewise. A percentage is null where the mean size is within the margin. Agreement between methods doesn't show that they're right.", "quantities": [{"quantity": "segregation energy, in eV: the guest's lowest form at the boundary less its lowest in the bulk, so negative where it's bound", "methods_and_checks": ["r²SCAN relaxations, from a learned potential's search, with the other methods as single points on those structures, scaled to their own lattices. They're at 0 K, with one guest in a small periodic cell. A guest is kept to its named sort of site, in the bulk too, though it may prefer another. In our tests on 6 cases in conducting compounds, twice the area moved the lowest segregation energy by 0.03 eV on average (3% of the mean size, and at most 0.05 eV), and the change in the work of separation by 0.02 eV on average (2% of the mean size, and at most 0.03 eV). Harder searches on other potentials found a form over 0.05 eV lower, in the bulk or at the boundary, in 1 of 20 random cases, and on the faces in 1 of 20. The wider cells were of NiAl, RuAl and TiN, the searches were in those, ZrN and TaN, and neither had a silicide or an antisite. Too few measurements could be compared to pass or fail our segregation energies in conducting compounds. Against the only one, a loosely measured free energy in NiAl, r²SCAN bound the guest too strongly, by 438% of the measured size."], "members": [{"member": "Σ3 (112)[1-10] symmetric tilt boundary", "r²SCAN": -0.25, "PBEsol": -0.26, "RPBE": -0.24}, {"member": "Σ5 (310)[001] symmetric tilt boundary", "r²SCAN": -0.35, "PBEsol": -0.35, "RPBE": -0.32}, {"member": "Σ3 (111)[1-10] symmetric tilt boundary", "r²SCAN": -0.29, "PBEsol": -0.28, "RPBE": -0.24}], "agreement": {"margin": 0.05, "all methods": {"on_each_member's_sign": {"agree": 3, "disagree": 0}, "on_each_pair's_order": {"agree": 2, "disagree": 0, "too_close_to_tell": 1}}, "PBEsol against r²SCAN": {"on_each_member's_sign": {"agree": 3, "disagree": 0}, "on_each_pair's_order": {"agree": 2, "disagree": 0, "too_close_to_tell": 1}, "mean_difference": 0.0, "mean_absolute_difference_as_percent_of_the_mean_size": 2.2, "mean_absolute_difference_in_changes_between_members_as_percent_of_their_mean_size": 20.0}, "RPBE against r²SCAN": {"on_each_member's_sign": {"agree": 3, "disagree": 0}, "on_each_pair's_order": {"agree": 2, "disagree": 0, "too_close_to_tell": 1}, "mean_difference": 0.03, "mean_absolute_difference_as_percent_of_the_mean_size": 10.1, "mean_absolute_difference_in_changes_between_members_as_percent_of_their_mean_size": 40.0}}}, {"quantity": "change in the ideal work of separation, in eV for each guest, when the boundary is parted into two free faces, with the guest in its lowest form on or just under either face", "methods_and_checks": ["r²SCAN relaxations, from a learned potential's search, with the other methods as single points on those structures, scaled to their own lattices. They're at 0 K, with one guest in a small periodic cell. A guest is kept to its named sort of site, in the bulk too, though it may prefer another. In our tests on 6 cases in conducting compounds, twice the area moved the lowest segregation energy by 0.03 eV on average (3% of the mean size, and at most 0.05 eV), and the change in the work of separation by 0.02 eV on average (2% of the mean size, and at most 0.03 eV). Harder searches on other potentials found a form over 0.05 eV lower, in the bulk or at the boundary, in 1 of 20 random cases, and on the faces in 1 of 20. The wider cells were of NiAl, RuAl and TiN, the searches were in those, ZrN and TaN, and neither had a silicide or an antisite. Too few measurements could be compared to pass or fail our changes to cohesion in conducting compounds. r²SCAN had the right sign for 0 of 2 guests that mechanical tests find to strengthen NiAl's boundaries, or for 2 of 2 with the guest left where the cut finds it. No other compound was checked."], "members": [{"member": "Σ3 (112)[1-10] symmetric tilt boundary", "r²SCAN": 0.67, "PBEsol": 0.75, "RPBE": 0.69}, {"member": "Σ5 (310)[001] symmetric tilt boundary", "r²SCAN": 0.71, "PBEsol": 0.81, "RPBE": 0.65}, {"member": "Σ3 (111)[1-10] symmetric tilt boundary", "note": "So its faces are metastable, and the value of a guest that disturbs them is unsure by up to about 0.3 eV. ", "r²SCAN": 0.25, "PBEsol": 0.33, "RPBE": 0.2}], "agreement": {"margin": 0.05, "all methods": {"on_each_member's_sign": {"agree": 3, "disagree": 0}, "on_each_pair's_order": {"agree": 2, "disagree": 0, "too_close_to_tell": 1}}, "PBEsol against r²SCAN": {"on_each_member's_sign": {"agree": 3, "disagree": 0}, "on_each_pair's_order": {"agree": 2, "disagree": 0, "too_close_to_tell": 1}, "mean_difference": 0.0867, "mean_absolute_difference_as_percent_of_the_mean_size": 16.0, "mean_absolute_difference_in_changes_between_members_as_percent_of_their_mean_size": 4.3}, "RPBE against r²SCAN": {"on_each_member's_sign": {"agree": 3, "disagree": 0}, "on_each_pair's_order": {"agree": 2, "disagree": 0, "too_close_to_tell": 1}, "mean_difference": -0.03, "mean_absolute_difference_as_percent_of_the_mean_size": 8.0, "mean_absolute_difference_in_changes_between_members_as_percent_of_their_mean_size": 17.4}}}]}